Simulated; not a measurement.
{"formula": "TaMoN", "space_group": "P4/nmm", "property": "plasma frequency and Fermi velocity", "method": {"name": "r²SCAN", "program": "The DFT code and BoltzTraP2 26.3.1", "known_error": "In our tests on 28 metals, its plasma frequencies missed the measured ones by 13% in the median and were mostly too high, most of all in the magnets Fe and FeSn, at 1.7 and 2.6 times the measured."}, "notes": ["BoltzTraP2 interpolated the bands from 616 irreducible k-points. The sums over the Fermi surface are at 300 K, without spin–orbit coupling. The plasma frequency is Drude's, unscreened. All electrons are taken to have one mean free path λ, which isn't calculated. Correlations that make electrons heavier are left out."], "structure": {"origin_choice": 2, "cell": {"a": 3.077, "c": 7.814}, "sites": [["Ta", "2c", 0.25, 0.25, 0.1664], ["Mo", "2c", 0.25, 0.25, 0.597], ["N", "2c", 0.25, 0.25, 0.8768]], "relaxed_in": "r²SCAN", "starting_structure": "a measured one from the Crystallography Open Database"}, "values": {"plasma_frequency_eV": 5.54, "rms_fermi_velocity_1e5_m_per_s": 7.88, "resistivity_times_mean_free_path_1e-16_ohm_m2": 13.2, "lowest_plasma_frequency_eV": 2.05, "highest_plasma_frequency_eV": 6.63, "resistivity_times_mean_free_path_along_best_axis_1e-16_ohm_m2": 9.32, "resistivity_times_mean_free_path_along_worst_axis_1e-16_ohm_m2": 80.9}, "ground_state": {"method": "r²SCAN", "program": "dft", "energy_above_hull_meV_per_atom": 19, "magnetic_order": "none"}, "notes_on_the_results": {"notes": ["The plasma frequency is 6.63 eV in the ab plane and 2.05 along c, with a root mean square of 5.54.", "The resistivity times λ is 9.32 × 10⁻¹⁶ Ω m² in the ab plane and 80.9 along c, with a harmonic mean of 13.2."]}, "run_times": {"this_property": ["r²SCAN single point with band energies, 4 runs (6 atoms, 588 k-points): from 9 s (bands at 105 k-points) to 16 s (bands at 252 k-points) on 4 vCPUs (AMD EPYC), summing to 48 s.", "r²SCAN single point with band energies (6 atoms, 588 k-points, bands at 616 k-points): 7 s on 16 vCPUs (Intel Xeon).", "BoltzTraP2, band interpolation and Boltzmann transport, 3 runs (6 atoms, 5 bands): from 7 s (252 irreducible k-points) to 9 s (616 irreducible k-points) on 4 vCPUs (AMD EPYC), summing to 24 s.", "Together these used 6.7 vCPU-minutes."]}}